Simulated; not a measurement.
{"formula": "VCrFeSi", "space_group": "F-43m", "property": "orbital make-up of the electronic states", "method": {"name": "r²SCAN, with Löwdin's projections of the states", "program": "our DFT code", "known_error": "In our tests on 61 crystals, our DFT code and VASP agreed within 0.05 eV on a centre and 1 point on a share nine times in ten, but another choice of orbitals often changes a share by 10 to 60% of itself, and typically moves a centre by 0.1 eV, or by 0.3 for an early metal's d and 0.7 for a metal's p."}, "notes": ["Our DFT code projects the states on free atoms' orbitals, made orthogonal by Löwdin's method, and our own script averages over energy, so counts and shares are approximate.", "A shell's centre is the mean energy of the middle 80% of its filled states, over all its element's atoms, and its marks are the means around their 10% and 90% points. Its count includes its share of the bonds, so a formally empty shell has one too.", "Energies are from the Fermi level, and states are counted down to −12 eV, or −17 for V 3d, Cr 3d and Si 3p. A shell may have gaps between its marks, so its centre is a mean and needn't be a level. Weight in a distant band can pull a mark far out, and the centre too.", "Densities of states are of both spins, and are converged to about 5%, except beside narrow peaks and in dips. Those at the Fermi level are averaged over about 0.1 eV, so beside a steep edge they take in its tail.", "The rest of the states lies in shells that aren't named, such as most elements' outer s, or in no orbital, as between the atoms. Most metals' empty p shells aren't projected on, so their neighbours' counts and shares take in part of that weight.", "The remaining notes are on the crystal's structure and ground state.", "r²SCAN puts the magnetic metals Cr, Fe and Co too low in energy beside many of their compounds, so one that has been made can seem unstable, most of all where that element is among its competing phases.", "r²SCAN can give a metal moments that are too large, or that the real one lacks, and can choose the wrong order."], "values": {"filled_shells": {"V 3d": {"electrons_per_atom": 3.9, "centre_eV": -2.64, "lower_mark_eV": -5.1, "upper_mark_eV": -1.1}, "Cr 3d": {"electrons_per_atom": 5.4, "centre_eV": -2.08, "lower_mark_eV": -5.0, "upper_mark_eV": -0.5}, "Fe 3d": {"electrons_per_atom": 7.0, "centre_eV": -2.4, "lower_mark_eV": -4.4, "upper_mark_eV": -0.8}, "Si 3p": {"electrons_per_atom": 3.1, "centre_eV": -4.65, "lower_mark_eV": -6.4, "upper_mark_eV": -2.3}}, "states_at_the_fermi_level_per_eV_per_atom": 0.51, "mean_states_per_eV_per_atom_in_ranges_from_the_fermi_level": {"−1.5 to 0 eV": 0.82, "−0.3 to 0 eV": 0.44, "0 to 0.3 eV": 0.55, "0 to 1.5 eV": 0.95}, "shares_at_the_fermi_level_percent": {"Cr 3d": 48, "Fe 3d": 37, "V 3d": 9, "Si 3p": 1, "the rest": 6}, "states_at_the_fermi_level_per_eV_per_atom_of_its_element": {"V 3d": 0.17, "Cr 3d": 0.97, "Fe 3d": 0.74, "Si 3p": 0.023}}, "structure": {"cell": {"a": 5.663}, "sites": [["V", "4a", 0, 0, 0], ["Cr", "4c", 0.25, 0.25, 0.25], ["Fe", "4d", 0.75, 0.75, 0.75], ["Si", "4b", 0.5, 0.5, 0.5]], "relaxed_in": "r²SCAN", "starting_structure": "a calculated one from the Open Quantum Materials Database"}, "ground_state": {"method": "r²SCAN", "program": "our DFT code", "energy_above_hull_meV_per_atom": 77, "magnetic_order": "ferrimagnetic"}, "notes_on_the_results": {"notes": ["Within 1.5 eV of the Fermi level the density of states, per eV and atom and averaged over about 0.1 eV, is highest (2.14) at +1.10 eV. It stays above half of that from +0.73 to +1.28 eV. Within 1.5 eV of the Fermi level it is lowest (0.36) at +0.50 eV."]}, "run_times": {"this_property": ["Our DFT code, r²SCAN single point with density of states (4 atoms, 11×11×11 k-mesh, 20×20×20 k-mesh for the density of states, spin-polarised): 36 s on 4 vCPUs (AMD EPYC)."]}}